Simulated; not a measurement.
{"formula": "Pb4SeS3", "space_group": "R-3m", "property": "electric field gradients and quadrupole couplings", "method": {"name": "r²SCAN+rVV10", "program": "dft", "known_error": "In our tests on 74 crystals, 83 quadrupole couplings of various elements lay typically 10% from the measured ones, and within 25% four times in five, though small ones can be far off."}, "notes": ["The gradients are for atoms at rest. Vzz is the tensor's principal value of largest size. A coupling is the size of eQVzz/h, for the isotope's tabulated quadrupole moment Q (Stone, IAEA, INDC(NDS)-0833, 2021). A site's number counts its element's sites in the structure's order.", "Spin–orbit coupling is left out, which can move the gradients at and beside Pb. In our tests it moved some heavy elements' by next to nothing, and Bi's in Bi₂Se₃ by over half.", "We haven't compared a gradient at Pb1 and Pb2 with measurement, so the known error doesn't cover it.", "The remaining notes are on the crystal's structure and ground state.", "The ground state's two gaps alone don't show whether spin–orbit coupling has inverted the bands.", "Without spin–orbit coupling, the gap in r²SCAN+rVV10 of a compound of Pb, Bi or Po can be far wider than the real one, as it is in PbTe and Bi₂Te₃.", "With spin–orbit coupling a gap in r²SCAN+rVV10 is usually too narrow, unless the bands are inverted, so it needn't be nearer the real one than the gap without."], "structure": {"cell": {"a": 4.237, "c": 41.518}, "sites": [["Pb", "6c", 0, 0, 0.1258], ["Pb", "6c", 0, 0, 0.3773], ["Se", "3a", 0, 0, 0], ["S", "3b", 0, 0, 0.5], ["S", "6c", 0, 0, 0.2485]], "relaxed_in": "r²SCAN+rVV10", "starting_structure": "a calculated one from the Materials Project"}, "values": {"sites": {"Pb1": {"Vzz_1e21_V_per_m2": 0.48, "asymmetry": 0.0}, "Pb2": {"Vzz_1e21_V_per_m2": -0.59, "asymmetry": 0.0}, "Se": {"Vzz_1e21_V_per_m2": 2.84, "asymmetry": 0.0}, "S1": {"Vzz_1e21_V_per_m2": -0.4, "asymmetry": 0.0, "Vzz_axis": "along c", "isotope": "33S", "quadrupole_coupling_size_MHz": 0.672, "highest_NQR_line_MHz": 0.336}, "S2": {"Vzz_1e21_V_per_m2": -0.41, "asymmetry": 0.0, "Vzz_axis": "along c", "isotope": "33S", "quadrupole_coupling_size_MHz": 0.691, "highest_NQR_line_MHz": 0.346}}}, "ground_state": {"method": "r²SCAN+rVV10", "program": "dft", "energy_above_hull_meV_per_atom": 4, "magnetic_order": "none"}, "notes_on_the_results": {"notes": ["By Löwdin's projections, S1's p orbital along the axis of Vzz holds 1.57 electrons, and the two across it 1.56 each on average; S2's p orbital along the axis of Vzz holds 1.57 electrons, and the two across it 1.56 each on average. These counts move charge from anions to cations, so they compare only between sites with like neighbours, and to about 0.03 electron. In our tests an imbalance of under 0.2 electron followed the gradient poorly."]}, "run_times": {"this_property": ["r²SCAN+rVV10 single point with electric field gradients (8 atoms, 196 k-points): 19 s on 4 vCPUs (Intel Xeon).", "r²SCAN+rVV10 single point (8 atoms, 196 k-points): 23 s on 4 vCPUs (Intel Xeon).", "Together these used 2.8 vCPU-minutes."]}}